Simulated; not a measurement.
{"formula": "Ti2Nb2VB6", "space_group": "Cmmm", "property": "electric field gradients and quadrupole couplings", "method": {"name": "r²SCAN", "program": "dft", "known_error": "In our tests on 74 crystals, 83 quadrupole couplings of various elements lay typically 10% from the measured ones, and within 25% four times in five, though small ones can be far off."}, "notes": ["The gradients are for atoms at rest. Vzz is the tensor's principal value of largest size. A coupling is the size of eQVzz/h, for the isotope's tabulated quadrupole moment Q (Stone, IAEA, INDC(NDS)-0833, 2021). A site's number counts its element's sites in the structure's order."], "caution": "Some of these results are doubtful; see the notes after them.", "structure": {"cell": {"a": 3.07, "b": 22.39, "c": 3.236}, "sites": [["Ti", "4i", 0, 0.3051, 0], ["Nb", "4j", 0, 0.1136, 0.5], ["V", "2c", 0.5, 0, 0.5], ["B", "4i", 0, 0.0384, 0], ["B", "4i", 0, 0.4204, 0], ["B", "4j", 0, 0.2284, 0.5]], "relaxed_in": "r²SCAN", "starting_structure": "a calculated one from the Open Quantum Materials Database"}, "values": {"sites": {"Ti": {"Vzz_1e21_V_per_m2": -0.98, "asymmetry": 0.78, "isotope": "49Ti", "quadrupole_coupling_size_MHz": 5.87, "highest_NQR_line_MHz": 1.18}, "Nb": {"Vzz_1e21_V_per_m2": -3.83, "asymmetry": 0.02, "isotope": "93Nb", "quadrupole_coupling_size_MHz": 29.7, "highest_NQR_line_MHz": 4.95}, "V": {"Vzz_1e21_V_per_m2": -3.91, "asymmetry": 0.85, "isotope": "51V", "quadrupole_coupling_size_MHz": 4.92, "highest_NQR_line_MHz": 0.974}, "B1": {"Vzz_1e21_V_per_m2": -0.48, "asymmetry": 0.15, "Vzz_axis": "along b (towards a neighbouring B)", "isotope": "11B", "quadrupole_coupling_size_MHz": 0.467, "highest_NQR_line_MHz": 0.234}, "B2": {"Vzz_1e21_V_per_m2": 0.25, "asymmetry": 0.49, "Vzz_axis": "along b", "isotope": "11B", "quadrupole_coupling_size_MHz": 0.246, "highest_NQR_line_MHz": 0.128}, "B3": {"Vzz_1e21_V_per_m2": -0.1, "asymmetry": 0.55, "Vzz_axis": "along c", "isotope": "11B", "quadrupole_coupling_size_MHz": 0.1, "highest_NQR_line_MHz": 0.052}}}, "ground_state": {"method": "r²SCAN", "program": "dft", "energy_above_hull_meV_per_atom": 104, "magnetic_order": "none"}, "notes_on_the_results": {"notes": ["By Löwdin's projections, B1's p orbital along the axis of Vzz holds 0.89 electrons, and the two across it 0.87 each on average; B2's p orbital along the axis of Vzz holds 0.90 electrons, and the two across it 0.89 each on average; B3's p orbital along the axis of Vzz holds 0.95 electrons, and the two across it 0.90 each on average. These counts move charge from anions to cations, so they compare only between sites with like neighbours, and to about 0.03 electron. In our tests an imbalance of under 0.2 electron followed the gradient poorly.", "At Ti, Nb and V, a coarser mesh of k-points may change the gradient by up to a quarter, or by 0.04 × 10²¹ V/m² where it is small.", "Where the asymmetry is near 1, Vzz's sign and axis say little."]}, "run_times": {"this_property": ["r²SCAN single point with electric field gradients, 2 runs (11 atoms): 14 s (960 k-points) and 23 s (2,340 k-points) on 16 vCPUs (Intel Xeon).", "r²SCAN single point (11 atoms, 960 k-points): 15 s on 16 vCPUs (Intel Xeon).", "Together these used 14 vCPU-minutes."]}}